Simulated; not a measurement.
{"formula": "NiMnTaO6", "space_group": "P4_2nm", "property": "relaxed structure and formation energy", "method": {"name": "r²SCAN+U (U = 2.4 eV on Ni and 1.7 eV on Mn)", "program": "dft", "known_error": "On oxides and halides with a U in our tests, it missed measured formation enthalpies by 0.03 eV per atom and volumes by 1% on average. Its competing phases and elements may have used any of our builds. Put on one zero, their energies agreed within 0.13 meV per atom in nine of ten, but about one magnetic run in fifty ended in another state."}, "notes": ["A learned potential took the relaxation's first steps, and DFT finished it. No distortion of lower symmetry was looked for, except any that an order of spins or orbitals brings, so the crystal may be unstable against one.", "The values with spin–orbit coupling rest on a further run, with no atom moved and the spins started along c. All the others leave it out.", "The hull is built from a list of measured and predicted phases of these elements, in the same method. Most of those were relaxed by a learned potential and then loosely by DFT, which in a few left the potential's cell as it was.", "The energies of the metals with a U, and of O₂, F₂ and Cl₂, each have a shift that is fitted to measured formation enthalpies.", "A label such as O1 counts that element's sites, in the structure's order.", "The formation energy is relative to Ni's fitted energy, Mn's fitted energy, bcc Ta and O₂'s fitted energy.", "Our list of phases has no other structure of this formula, so none was compared.", "r²SCAN+U can choose the wrong magnetic order, or give one to a crystal that really has none."], "caution": "Some of these results are doubtful; see the notes after them.", "values": {"formation_energy_eV_per_atom": -2.071, "energy_above_hull_meV_per_atom": 92, "band_gap_eV": 0.0, "states_at_fermi_level_per_eV_per_atom": 0.05, "unenhanced_sommerfeld_coefficient_mJ_per_K2_per_mol_of_atoms": 0.11, "density_g_per_cm3": 7.05, "volume_Å3_per_atom": 10.23, "magnetic_order": "ferromagnetic", "kind_of_order_is_decided_in_this_method": false, "net_moment_μB_per_formula_unit": 4.0, "formation_energy_with_spin_orbit_eV_per_atom": -2.07, "band_gap_with_spin_orbit_eV": 0.0, "states_at_fermi_level_with_spin_orbit_per_eV_per_atom": 0.05, "dimensions_of_bonding": 3, "is_polar": true, "nearest_neighbours_Å": {"Mn–O": 1.87, "Ni–O": 1.92, "Ta–O": 1.96}, "neighbours": {"Ni": "6 O (2 at 1.92, 2 at 1.98 and 2 at 2.00 Å) [NiO₆ octahedron, angles 79 to 98°]", "Mn": "6 O (2 at 1.87, 2 at 1.91 and 2 at 1.92 Å) [MnO₆ octahedron, angles 80 to 99°]", "Ta": "6 O (4 at 1.96 and 2 at 2.01 Å) [TaO₆ octahedron, angles 78 to 99°]", "O1": "1 Mn at 1.87 Å, 1 Ta at 1.96 Å and 1 Ni at 2.00 Å", "O2": "1 Mn at 1.91 Å, 1 Ni at 1.92 Å and 1 Ta at 2.01 Å", "O3": "1 Mn at 1.92 Å, 1 Ta at 1.96 Å and 1 Ni at 1.98 Å"}, "shortest_distances_of_other_pairs_Å": {"Ni–Ta": 2.93, "Mn–Ta": 2.93, "Ni–Mn": 2.94}, "lowest_mixture_of_other_formulas": [{"formula": "NiTa2O6", "space_group": "P4_2/mnm", "share_of_atoms": 0.5, "formation_energy_eV_per_atom": -2.794, "structure_is_from": "the Materials Project"}, {"formula": "NiMnO3", "space_group": "R-3", "share_of_atoms": 0.278, "formation_energy_eV_per_atom": -1.655, "structure_is_from": "the Materials Project"}, {"formula": "MnO2", "space_group": "P4_2/mnm", "share_of_atoms": 0.167, "formation_energy_eV_per_atom": -1.836, "structure_is_from": "the Materials Project"}, {"formula": "O2", "share_of_atoms": 0.056}], "energy_above_that_mixture_meV_per_atom": 92}, "structure": {"cell": {"a": 4.574, "c": 8.8}, "sites": [["Ni", "2a", 0, 0, 0], ["Mn", "2a", 0, 0, 0.334], ["Ta", "2a", 0, 0, 0.6673], ["O", "4c", 0.1908, 0.1908, 0.4942], ["O", "4c", 0.1894, 0.1894, 0.1677], ["O", "4c", 0.2038, 0.2038, 0.8325]], "relaxed_in": "r²SCAN+U (U = 2.4 eV on Ni and 1.7 eV on Mn)", "before_relaxation": {"source": "a calculated one from the Alexandria database", "space_group": "P4_2nm", "cell": {"a": 4.648, "c": 8.999}, "sites": [["Ni", "2a", 0, 0, 0], ["Mn", "2a", 0, 0, 0.3338], ["Ta", "2a", 0, 0, 0.6682], ["O", "4c", 0.1899, 0.1899, 0.4964], ["O", "4c", 0.1933, 0.1933, 0.1723], ["O", "4c", 0.2063, 0.2063, 0.8283]]}}, "notes_on_the_results": {"notes": ["The states at the Fermi level are averaged over about 0.1 eV. Its bands overlap so little that this average may be what gives it most of them, so they and the Sommerfeld coefficient are only rough.", "Through its 6 O, Ni shares edges with 1 Mn and 1 Ta, and corners with 4 Mn and 4 Ta. Through its 6 O, Mn shares edges with 1 Ni and 1 Ta, and corners with 4 Ni and 4 Ta. Through its 6 O, Ta shares edges with 1 Ni and 1 Mn, and corners with 4 Ni and 4 Mn.", "The magnetic order is undecided, since the lowest states are too close to rank with confidence.", "The gap depends on the order: in r²SCAN+U and on the same k-points, another state, with opposed spins and no net moment, has a gap of 0.51 eV.", "Occupations of the d shells' natural orbitals, out of 1 for each spin, with U = 1.7 eV on Mn and 2.4 eV on Ni: Ni, majority 1.00, 0.99 × 2, 0.95, 0.73 and minority 1.00 × 2, 0.99, 0.28, 0.20; Mn, majority 0.99 × 3, 0.52, 0.48 and minority 0.32, 0.29, 0.13 × 2, 0.09.", "The electrons with a U may settle in several states, and this is the lowest that a search found in this cell.", "Any gap is under 0.05 eV, as the valence and conduction bands touch or nearly do. They are at most 0.01 eV apart.", "With spin–orbit coupling any gap is at most 0.02 eV.", "The crystal comes out as a metal with its U, which suits insulators: a U favours moments, and an order of charges or orbitals that would open a gap can be missed."]}, "run_times": {"relaxation_and_ground_state": ["The learned potential PET-OMat, first guess at the structure, which DFT may not use (18 atoms): 9 s on 4 vCPUs (AMD EPYC).", "r²SCAN+U single point, 26 runs (18 atoms): from 10 s (150 k-points, light settings) to 46 s (75 k-points, spin-polarised) on 4 vCPUs, summing to 10 min.", "r²SCAN+U single point, 21 runs (spin-polarised): from 12 s (18 atoms, 150 k-points, light settings) to 2.3 min (36 atoms, 256 k-points) on 16 vCPUs, summing to 14 min.", "r²SCAN+U search for the lowest filling of the orbitals, 3 runs (18 atoms, 18 k-points, spin-polarised, light settings): 19 to 71 s each on 4 vCPUs, summing to 2.2 min.", "r²SCAN+U relaxation, 8 runs (spin-polarised): from 30 s (18 atoms, 192 k-points, 7 steps) to 5.0 min (36 atoms, 60 k-points, 15 steps) on 16 vCPUs, summing to 12 min.", "r²SCAN+U single point with band energies, 4 runs (18 atoms, 512 k-points, spin-polarised): from 23 s (bands at 7 k-points) to 87 s (bands at 367 k-points) on 16 vCPUs, summing to 3.7 min.", "r²SCAN+U single point with density of states (18 atoms, 128 k-points, 1,024-point k-mesh for the density of states, spin-polarised): 41 s on 16 vCPUs (AMD EPYC).", "r²SCAN+U+SOC single point with density of states (18 atoms, 128 k-points, 1,024-point k-mesh for the density of states): 3.2 min on 16 vCPUs (AMD EPYC).", "r²SCAN+U+SOC single point with band energies (18 atoms, 128 k-points, bands at 18 k-points): 25 s on 16 vCPUs (AMD EPYC).", "Together these used 10 vCPU-hours."]}}